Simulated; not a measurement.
{"formula": "NiRhSe6", "space_group": "P-1", "property": "band gap and magnetic moments under pressure", "method": {"name": "r²SCAN, from cells of slightly less and more volume with the shape and atoms relaxed, at 0 K", "program": "dft", "known_error": "In our tests of r²SCAN on nine mostly stiff crystals without moments, the gap's dE/d ln V was on average 1.0 eV from the measured one and its dE/dP 7 meV per GPa, though a soft crystal's error per GPa can be many times that, and those tests say nothing of a magnet's slopes."}, "notes": ["The remaining notes are on the crystal's structure and ground state.", "r²SCAN can choose the wrong magnetic order, or give one to a crystal that really has none."], "caution": "Some of these results are doubtful; see the notes after them.", "values": {"gap_slope_with_pressure_meV_per_GPa": -111, "gap_slope_with_log_volume_eV": 2.53, "least_direct_gap_slope_with_log_volume_eV": null, "log_moment_slope_with_log_volume": 0.91, "hydrostatic_bulk_modulus_GPa": 22.7}, "structure": {"cell": {"a": 5.79, "b": 5.815, "c": 5.981, "alpha": 100.57, "beta": 110.82, "gamma": 91.37}, "sites": [["Ni", "1a", 0, 0, 0], ["Rh", "1e", 0.5, 0.5, 0], ["Se", "2i", 0.0643, 0.3411, 0.8799], ["Se", "2i", 0.3215, 0.8622, 0.8794], ["Se", "2i", 0.4433, 0.3425, 0.5658]], "relaxed_in": "r²SCAN", "starting_structure": "a calculated one from the Alexandria database"}, "ground_state": {"method": "r²SCAN", "program": "dft", "energy_above_hull_meV_per_atom": 83, "band_gap_eV": 0.31, "magnetic_order": "antiferromagnetic"}, "notes_on_the_results": {"notes": ["With 1% less and more volume (steps of 0.01 in ln V), and the shape and atoms relaxed, in the same magnetic order, the pressure changes by +0.23 and −0.22 GPa, which is a bulk modulus of 22.7 GPa. Each 1% of volume changes a by 0.08%, b by 0.16% and c by 0.31%, and the angles too.", "The r²SCAN gap changes by −26 meV when squeezed and by +25 meV when stretched, so dE/d ln V is 2.53 eV and dE/dP is −111.3 meV per GPa.", "The least direct gap changes by −18 meV when squeezed and by +12 meV when stretched. Those make no single slope. The squeezed side alone gives a dE/d ln V of 1.81 eV and the stretched side 1.19, and neither counts as a result.", "The integral of the spin density's size, which is 0.12 μB per atom, changes by −0.94% when squeezed and by +0.89% when stretched, so d ln m/d ln V is 0.91.", "The remaining notes are on the crystal's structure and ground state.", "In r²SCAN, a gap as narrow as this crystal's is often half the real one, or less."]}, "run_times": {"this_property": ["r²SCAN relaxation in a fixed cell, 9 runs (16 atoms, 120 k-points, spin-polarised): from 24 s (3 steps) to 2.2 min (4 steps) on 16 vCPUs, summing to 12 min.", "r²SCAN single point with band energies, 3 runs (16 atoms, 120 k-points, bands at 81 k-points, spin-polarised): 55 to 78 s each on 16 vCPUs (Intel Xeon), summing to 3.2 min.", "Together these used 4.0 vCPU-hours."]}}